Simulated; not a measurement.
{"formula": "SrPdSi3", "space_group": "I4mm", "property": "pair of antisites", "of": {"defect": "Pd and Si on each other's sites", "charge": 0}, "method": {"name": "r²SCAN supercell, relaxed in a fixed cell", "program": "dft", "known_error": "It wasn't checked against measurement; in our tests larger cells changed it by up to 0.52 eV, and may change it by more where the two atoms aren't neighbours or leave their sites."}, "notes": ["Two nearby atoms of unlike elements, from among Pd, Si and Sr, were exchanged in a supercell of 50 atoms that repeats every 9.6 Å, and all atoms were relaxed in the fixed cell.", "An element's sites are numbered in the order in which the structure lists them."], "values": {"energy_to_exchange_two_nearby_atoms_eV": 0.38}, "structure": {"cell": {"a": 4.303, "c": 10.038}, "sites": [["Sr", "2a", 0, 0, 0], ["Pd", "2a", 0, 0, 0.3585], ["Si", "2a", 0, 0, 0.607], ["Si", "4b", 0, 0.5, 0.244]], "relaxed_in": "r²SCAN", "starting_structure": "a calculated one from the Materials Cloud three-dimensional crystals database, as copied in the data set Massive Atomic Diversity"}, "ground_state": {"method": "r²SCAN", "program": "dft", "energy_above_hull_meV_per_atom": 8, "magnetic_order": "none"}, "notes_on_the_results": {"notes": ["The cheapest pair that stays exchanged is Pd–Si1 (2.49 Å), whose exchange takes 0.38 eV.", "The mean distance to the atoms that were nearest to each site goes from 2.45 to 2.52 Å with Si on Pd's site (1 Pd and 4 Si) and from 2.54 to 2.53 Å with Pd on Si1's site (5 Si).", "A learned potential (PET-OMat) gave DFT its first guesses, and found no other low minimum by pushing the atoms around this pair, leaving aside any in which it goes back. Also relaxed: Pd–Si2 (2.44 Å), 0.57 eV higher; Si2–Sr (5.40 Å) from a pushed guess, 3.95 eV higher; another Si2–Sr (5.40 Å), 4.17 eV higher; Si2–Sr (5.40 Å) from its first guess, 4.20 eV higher. Part of that comparison is only on the relaxation's coarser k-points. Pd–Sr (3.36 Å), Si2–Sr (3.35 Å) and Si2–Sr (3.26 Å) don't count, since on relaxing one of the two atoms goes back to its own site. Further pairs were relaxed only with that potential, which puts Si1–Sr (3.23 Å) and Pd–Sr (3.60 Å) higher, though it can misrank them."]}, "run_times": {"this_property": ["The learned potential PET-OMat, relaxations of a supercell with an antisite pair, 2 runs (50 atoms): 35 s (7 defect positions) and 55 s (2 defect positions) on 16 vCPUs.", "r²SCAN relaxation in a fixed cell, 11 runs (50 atoms, 18 k-points): from 30 s (5 steps) to 1.7 min (17 steps) on 16 vCPUs (AMD EPYC), summing to 10 min.", "r²SCAN single point, 21 runs: from 21 s (5 atoms, 1,750 k-points) to 2.9 min (50 atoms, 175 k-points) on 16 vCPUs (AMD EPYC), summing to 21 min.", "r²SCAN single point (5 atoms, 180 k-points): 11 s on 4 vCPUs (AMD EPYC).", "Together these used 8.7 vCPU-hours.", "Its runs, timed or not, include those on the perfect crystal."]}}